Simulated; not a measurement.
{"formula": "Tl5YCl8", "space_group": "C2", "property": "Bader charges", "method": {"name": "r²SCAN+rVV10, with Bader's analysis of the density", "program": "our DFT code", "known_error": "In our tests on over 100 crystals, our DFT code's and VASP's mean charges of an element differed by 0.01 e in the median, and by about 0.3 e at most, in perchlorates, where our DFT code's match a calculation with all the electrons."}, "notes": ["A Bader charge is not an oxidation state: in a salt it's usually smaller, and in an alloy it also counts how the atoms share the space.", "Our own script averages the atoms' charges, and gives any maximum of the density on a bond between two like atoms of a non-metal or metalloid to those atoms.", "The values leave out spin–orbit coupling.", "The remaining notes are on the crystal's structure and ground state.", "The gap of a halide in r²SCAN+rVV10 is typically 25 to 35% too narrow, by our tests.", "With spin–orbit coupling a gap in r²SCAN+rVV10 is usually too narrow, so it needn't be nearer the real one than the gap without."], "caution": "The crystal's structure or ground state is in some doubt; see the notes after the results.", "structure": {"cell": {"a": 12.734, "b": 9.806, "c": 9.149, "beta": 133.89}, "sites": [["Tl", "2a", 0, 0, 0], ["Tl", "4c", 0.2311, 0.163, 0.6235], ["Tl", "4c", 0.1294, 0.4035, 0.8984], ["Y", "2b", 0, 0.7195, 0.5], ["Cl", "4c", 0.0729, 0.7387, 0.8487], ["Cl", "4c", 0.0698, 0.1057, 0.7606], ["Cl", "4c", 0.1673, 0.5029, 0.5956], ["Cl", "4c", 0.2485, 0.844, 0.6733]], "relaxed_in": "r²SCAN+rVV10", "starting_structure": "a calculated one from the Alexandria database"}, "values": {"mean_charges_e": {"Tl": 0.74, "Y": 2.18, "Cl": -0.74}, "mean_basin_volumes_Å3": {"Tl": 31.0, "Y": 14.4, "Cl": 30.3}}, "ground_state": {"method": "r²SCAN+rVV10", "program": "our DFT code", "energy_above_hull_meV_per_atom": 38, "magnetic_order": "none"}, "notes_on_the_results": {"notes": ["The remaining notes are on the crystal's structure and ground state.", "The crystal's relaxation moved far from the starting structure."]}, "run_times": {"this_property": ["Our DFT code, r²SCAN+rVV10 single point with Bader charges (14 atoms, 105 k-points): 22 s on 16 vCPUs (Intel Xeon)."]}}